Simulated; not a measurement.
{"formula": "Cs3LiF4", "space_group": "C2/m", "property": "phonon spectrum", "method": {"name": "harmonic phonons by finite displacements in r²SCAN", "program": "The DFT code for the forces and phonopy 4.13 for the interpolation, with our own scripts for the force constants and sums", "known_error": "In our tests of r²SCAN on insulators without moments, the highest optical frequency at Γ, without any longitudinal shift, was typically 1.3% from the measured one (91 crystals) and the entropy at 298 K 1.2% (62), with nine in ten within about 6 and 4%, but one soft polar mode was 30% too low."}, "notes": ["The force constants are from frozen waves at 6 distinct wavevectors, on a superlattice that is at least 12 Å across.", "The LO–TO splitting is from Born charges and ε∞ found by perturbation theory with r²SCAN.", "The sums over the modes are given whether or not the crystal survives to each temperature, and leave out anharmonicity and thermal expansion.", "An instability between the calculated wavevectors could be missed, as could a weak one to a uniform strain.", "The Debye temperature is that of a Debye spectrum with the same mean frequency, and can lie far from the usual one, which rests on the sound waves.", "The dispersion's lines are in the reciprocal axes of the conventional cell, and run from Γ up to the wave that doubles the primitive cell. A point with * is interpolated, which is least sure for the lowest branches, and can make a real mode imaginary. At ζ = 0 the longitudinal modes have their shift for that direction.", "Wavevectors q are in the reciprocal axes of the conventional cell.", "The remaining notes are on the crystal's structure and ground state.", "The gap of a halide in r²SCAN is typically 25 to 35% too narrow, by our tests."], "values": {"has_imaginary_modes": false, "highest_frequency_cm-1": 558, "optical_frequencies_at_gamma_cm-1": [42, 44, 44, 49, 49, 52, 53, 58, 60, 68, 72, 74, 80, 81, 92, 97, 98, 108, 113, 118, 119, 122, 131, 138, 140, 147, 153, 156, 176, 180, 187, 189, 191, 209, 222, 231, 238, 279, 328, 428, 442, 459, 483, 491, 553], "frequencies_at_zone_boundary_cm-1": {"q = (0, 0, 1/2)": [23, 26, 28, 31, 45, 47, 49, 51, 55, 56, 60, 62, 64, 67, 71, 84, 86, 89, 97, 107, 108, 113, 119, 121, 122, 132, 140, 145, 145, 156, 176, 180, 180, 186, 189, 206, 216, 222, 222, 253, 282, 328, 428, 443, 462, 491, 512, 554], "q = (1, 0, 0)": [25, 29, 31, 32, 42, 43, 44, 49, 50, 58, 58, 63, 70, 70, 73, 75, 82, 92, 96, 98, 107, 114, 115, 123, 124, 130, 139, 140, 147, 155, 169, 181, 186, 186, 197, 201, 219, 223, 232, 239, 276, 328, 427, 450, 464, 491, 501, 557], "q = (1/2, 1/2, 0)": [28, 35, 43, 43, 45, 47, 50, 50, 57, 61, 63, 67, 68, 75, 76, 76, 82, 90, 96, 103, 118, 125, 129, 131, 134, 138, 152, 163, 164, 168, 170, 179, 191, 192, 206, 208, 213, 232, 242, 252, 275, 321, 429, 442, 457, 478, 524, 550], "q = (1, 0, 1/2)": [36, 37, 37, 40, 42, 42, 44, 45, 52, 53, 54, 65, 69, 72, 75, 79, 83, 87, 88, 98, 107, 114, 116, 123, 126, 132, 139, 144, 147, 155, 165, 177, 186, 188, 193, 210, 219, 226, 230, 235, 278, 329, 427, 448, 473, 491, 495, 558], "q = (1/2, 1/2, 1/2)": [37, 38, 43, 45, 48, 48, 49, 53, 53, 56, 58, 69, 69, 74, 81, 82, 84, 86, 89, 101, 118, 127, 130, 130, 137, 139, 145, 150, 161, 178, 184, 188, 193, 195, 200, 202, 217, 224, 232, 261, 276, 322, 429, 442, 460, 481, 520, 550]}, "dispersion_cm-1": {"(ζ, 0, 0)": {"ζ = 0": [0, 0, 0, 42, 44, 44, 49, 49, 52, 53, 58, 60, 68, 72, 74, 80, 82, 92, 97, 98, 107, 113, 119, 122, 131, 133, 140, 147, 151, 156, 176, 176, 180, 189, 191, 201, 222, 225, 234, 238, 280, 328, 428, 442, 468, 491, 509, 553], "ζ = 1/2*": [18, 18, 33, 40, 41, 42, 46, 49, 54, 55, 56, 60, 64, 69, 73, 79, 85, 91, 97, 98, 107, 114, 117, 123, 128, 132, 140, 141, 155, 157, 168, 178, 183, 186, 193, 201, 220, 227, 231, 239, 278, 328, 428, 445, 467, 491, 505, 555], "ζ = 1": [25, 29, 31, 32, 42, 43, 44, 49, 50, 58, 58, 63, 70, 70, 73, 75, 82, 92, 96, 98, 107, 114, 115, 123, 124, 130, 139, 140, 147, 155, 169, 181, 186, 186, 197, 201, 219, 223, 232, 239, 276, 328, 427, 450, 464, 491, 501, 557]}, "(0, ζ, 0)": {"ζ = 0": [0, 0, 0, 42, 44, 44, 49, 49, 52, 53, 58, 60, 68, 72, 74, 80, 81, 92, 97, 98, 113, 114, 118, 122, 131, 138, 140, 147, 153, 156, 175, 176, 187, 189, 191, 209, 209, 222, 231, 238, 279, 328, 428, 442, 459, 483, 523, 553], "ζ = 1/2*": [26, 34, 36, 39, 47, 50, 51, 55, 56, 58, 59, 68, 70, 75, 75, 82, 82, 89, 98, 103, 116, 126, 130, 131, 131, 140, 146, 163, 168, 169, 172, 181, 187, 195, 201, 212, 219, 230, 237, 251, 276, 321, 429, 441, 457, 480, 521, 551], "ζ = 1": [25, 29, 31, 32, 42, 43, 44, 49, 50, 58, 58, 63, 70, 70, 73, 75, 82, 92, 96, 98, 107, 114, 115, 123, 124, 130, 139, 140, 147, 155, 169, 181, 186, 186, 197, 201, 219, 223, 232, 239, 276, 328, 427, 450, 464, 491, 501, 557]}, "(0, 0, ζ)": {"ζ = 0": [0, 0, 0, 42, 44, 44, 49, 52, 53, 53, 60, 60, 68, 72, 74, 80, 89, 97, 98, 107, 109, 113, 119, 120, 122, 131, 140, 147, 147, 156, 162, 176, 180, 189, 191, 201, 222, 227, 238, 238, 281, 328, 428, 442, 462, 491, 512, 553], "ζ = 1/4*": [12, 16, 29, 35, 40, 46, 47, 49, 56, 59, 59, 62, 67, 70, 71, 83, 87, 93, 98, 108, 108, 113, 119, 120, 122, 132, 140, 146, 146, 156, 167, 180, 180, 187, 190, 203, 222, 222, 227, 249, 281, 328, 428, 443, 462, 491, 512, 553], "ζ = 1/2": [23, 26, 28, 31, 45, 47, 49, 51, 55, 56, 60, 62, 64, 67, 71, 84, 86, 89, 97, 107, 108, 113, 119, 121, 122, 132, 140, 145, 145, 156, 176, 180, 180, 186, 189, 206, 216, 222, 222, 253, 282, 328, 428, 443, 462, 491, 512, 554]}}, "density_of_states": {"bin_width_cm-1": 40, "percent_of_modes": [7, 26, 13, 15, 12, 9, 3, 0, 2, 0, 2, 4, 4, 2]}, "mean_frequency_cm-1": 169, "mean_frequency_by_element_cm-1": {"Cs": 64, "Li": 444, "F": 180}, "debye_temperature_of_the_mean_frequency_K": 325, "widest_gap_cm-1": 98, "branch_groups": [{"branches": 40, "range_cm-1": [0, 261], "kinetic_energy_percent": {"F": 53, "Cs": 45}}, {"branches": 1, "range_cm-1": [275, 283], "kinetic_energy_percent": {"F": 98}}, {"branches": 1, "range_cm-1": [321, 329], "kinetic_energy_percent": {"F": 99}}, {"branches": 1, "range_cm-1": [427, 429], "kinetic_energy_percent": {"Li": 93}}, {"branches": 1, "range_cm-1": [441, 450], "kinetic_energy_percent": {"Li": 88, "F": 11}}, {"branches": 3, "range_cm-1": [457, 525], "kinetic_energy_percent": {"Li": 86, "F": 14}}, {"branches": 1, "range_cm-1": [550, 558], "kinetic_energy_percent": {"Li": 95}}], "zero_point_energy_meV_per_atom": 31.5, "vibrational_free_energy_meV_per_atom": {"50 K": 30, "100 K": 24, "200 K": -1, "298 K": -36, "600 K": -185, "1000 K": -443}, "vibrational_entropy_J_per_K_mol_atoms": {"50 K": 7.2, "100 K": 16.5, "200 K": 29.7, "298 K": 38.6, "600 K": 55.3, "1000 K": 67.8}, "isochoric_heat_capacity_J_per_K_mol_atoms": {"50 K": 10.2, "100 K": 16.5, "200 K": 21.3, "298 K": 23.0, "600 K": 24.4, "1000 K": 24.7}, "isochoric_specific_heat_at_298_K_J_per_g_K": 0.382, "mean_on_site_force_constant_N_per_m": {"Cs": 39, "Li": 86, "F": 43}, "rms_displacement_along_one_axis_at_298_K_Å": {"Cs": 0.151, "Li": 0.145, "F": 0.167}, "rms_displacement_along_one_axis_at_0_K_Å": {"Cs": 0.049, "Li": 0.083, "F": 0.079}, "rms_displacement_by_axis_at_298_K_Å": {"Cs": {"a": 0.146, "b": 0.151, "c": 0.157}, "Li": {"a": 0.136, "b": 0.135, "c": 0.164}, "F": {"a": 0.153, "b": 0.162, "c": 0.182}}}, "structure": {"cell": {"a": 13.677, "b": 6.038, "c": 8.869, "beta": 104.09}, "sites": [["Cs", "4i", 0.0721, 0, 0.7335], ["Cs", "4i", 0.1906, 0, 0.1485], ["Cs", "4i", 0.3672, 0, 0.5979], ["Li", "4i", 0.4198, 0, 0.0415], ["F", "4g", 0, 0.2681, 0], ["F", "4i", 0.1442, 0, 0.4526], ["F", "4i", 0.2956, 0, 0.8946], ["F", "4i", 0.4122, 0, 0.2528]], "relaxed_in": "r²SCAN", "starting_structure": "a calculated one from the Materials Project"}, "ground_state": {"method": "r²SCAN", "program": "dft", "energy_above_hull_meV_per_atom": 12, "magnetic_order": "none"}, "notes_on_the_results": {"notes": ["The optical frequencies at Γ are without the shift of the longitudinal modes, which takes none above the highest.", "The zone's boundary is listed only where a wave doubles the cell. The softest mode there has 82% of its kinetic energy on Cs and 16% on F, and moves the atoms mostly along b."]}, "run_times": {"this_property": ["r²SCAN single point, 33 runs (16 atoms, 48 k-points): 18 to 47 s each on 4 vCPUs (Intel Xeon), summing to 19 min.", "r²SCAN single point, 97 runs (32 atoms, 24 k-points): 9 to 65 s each on 16 vCPUs, summing to 36 min.", "r²SCAN DFPT permittivity and Born charges with their ground state (16 atoms, 30 k-points, further k-points of its own for the field's response): 13 s on 16 vCPUs (Intel Xeon).", "phonopy, phonon spectrum and thermal properties from given force constants (16 atoms): 7 s on 4 vCPUs (AMD EPYC).", "phonopy, phonon density of states from given force constants (16 atoms): 3 s on 4 vCPUs (AMD EPYC).", "phonopy, phonon dispersion from given force constants (16 atoms): 2 s on 4 vCPUs (AMD EPYC).", "Together these used 11 vCPU-hours."]}}